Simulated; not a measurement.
{"reaction": "[Al(H₂O)₆]³⁺ + C₂H₃O₂⁻ ⇌ [Al(C₂H₃O₂)(H₂O)₅]²⁺ + H₂O", "what": "Binding of C₂H₃O₂⁻, to give Al(III) with 1 × acetate, at a net charge of +2", "ligand": {"name": "acetate", "as_a_neutral_molecule": "C₂H₄O₂", "SMILES_without_its_movable_protons,_and_with_its_donors_numbered": "[O-:1]C(C)=[O:2]"}, "about": "An equilibrium in water at 25 °C and infinite dilution, of the sort that decides what wet etches, cleans and polishes dissolve and keep in solution. A complex here has one central atom, and is given in its lowest form found, with whatever number of bound waters that has. Ions and ligands are crossed to fill series, so many of these species would really precipitate, polymerise or react further, or form too slowly to be seen, and none of that is considered.", "series": ["Binding of C₂H₃O₂⁻, to give M(III) with 1 × acetate, at a net charge of +2", "Binding of L, with a charge of −1, to give Al(III) with 1 × L, at a net charge of +2", "Binding of C₂H₃O₂⁻, to give Al(III) with n × acetate, at a net charge of +3 − n"], "method": {"solvent": "There are two models of the water, both inside a continuum. The fuller one gives each solute 12 explicit outer waters, beyond any that are bound to its centre. The other has no outer waters. The continuum has no hydrogen bonds, and hydrates small or highly charged ions too weakly, so without outer waters a reaction that neutralises charge is often too favourable by many powers of ten.", "structures": "The learned potential OrbMol-v2, with a cheap continuum and corrections from DFT, searched the number of bound waters, the donors, the protons' places, the shape and the conformation. The lowest forms were then relaxed in B3LYP-D4 by PySCF, in C-PCM water with SMD's radii, with def2-SVP on H to F, def2-TZVP on heavier atoms (less the main groups' f functions), and diffuse functions on N, chalcogens and halogens. They were ranked by their free energy in ωB97M-V, the main method, less 8 kJ/mol for each bound water, which is our estimate of its gain from outer waters. The lowest was given outer waters, as were any close second and any likely form with one or two more bound waters, which may last only among outer ones. The lowest of those was then taken, by that method and the potential's vibrations, or by DFT's own where those were in doubt. It's used in every method. The model with no outer waters uses the form from which that cluster was begun, which needn't be its own lowest. Except under its clusters, a species is described below as it is with no outer waters.", "outer_waters": "The learned potential searched about 250 arrangements of the outer waters on that form, and B3LYP-D4 relaxed the whole of the likeliest cluster in which the solute keeps its protons and ligands. Its vibrations are from one-sided differences of DFT's forces, less the potential's estimate of their anharmonic error. A solute X has the chemical potential of X(H₂O)₁₂, less that of (H₂O)₁₂ at a twelfth of the liquid's concentration. One minimum so stands for the liquid's many arrangements. Bound waters may come off as it relaxes, which leaves more than 12 outer ones, and those further ones are subtracted at water's own chemical potential. The solute's conformation isn't searched again among the waters, so it may keep an inner hydrogen bond that they would really open. A free ligand, or an ion with only water's ligands, usually has the mean of two or three independent searches. Any CCSD(T) value with outer waters is ωB97M-V's, plus what CCSD(T) changes in the reaction without them, in which each proton is for this counted as H₃O⁺ less H₂O. There is none if a species has another form among the waters.", "free_energies": "All methods share the terms for nuclear motion: a rigid rotor with B3LYP-D4's unscaled harmonic vibrations, from differences of its forces, with Grimme's free-rotor entropy for modes under about 100 cm⁻¹. Small imaginary wavenumbers, which waters' nearly free turns often give, count as real. The terms include the spin's multiplicity and the symmetry number, which for a complex and its clusters is that of its donors on the nearest ideal polyhedron, halved if it's chiral and its ligand isn't. A linear complex has the whole molecule's, if that is larger. Other forms, conformers and orbital degeneracy aren't counted. Solutes are at 1 mol/L, and water is the pure liquid.", "energies": "Final energies are single points by PySCF, in the def2-TZVPD basis with density fitting, in SMD's continuum of water at 25 °C, with SMD18's radii for Br and I and at least 2 Å for each metal. Elements past Kr have def2's scalar-relativistic core potentials, and there is no other relativity, no spin–orbit coupling and no counterpoise correction. The second continuum is C-PCM, with 1.2 times the van der Waals radii (1.32 Å for H, and at least 2.4 Å for metals) and no surface tensions. The values in a vacuum are on the same structures. There most ions with two or more negative charges don't bind their last electrons, which only the basis holds in. CCSD(T) is a composite estimate of its basis limit in a vacuum, with ωB97M-V's solvation energy added: Hartree–Fock in quadruple zeta, MP2's correlation extrapolated from triple and quadruple zeta (both by PySCF), and Psi4's DLPNO-CCSD(T) less its local MP2 in triple zeta, with its normal cut-offs, but for a tight one on pairs and looser ones on triples. The bases are jun-cc-pV(n+d)Z for H, B to F and Al to Cl, cc-pwCVnZ for the d block, and aug-cc-pwCVnZ less its highest diffuse shell for the heavier p block, with core potentials from Cu on. The d block's outer cores and the heavier p block's d shells are correlated, and other cores are frozen. On 14 small reactions of ours, the local approximation was 0.014 eV (0.6% of their mean size) from canonical CCSD(T) on average, and at most 0.04 eV (3%), and bound every complex a little too weakly.", "water": "With outer waters, a water molecule's chemical potential is the step from (H₂O)₁₂ to (H₂O)₁₃, by the means of about 16 searches of each. Without them, it's that of one molecule in the continuum, at 55.34 mol/L.", "properties": "Charges, spins and Wiberg's bond orders are of ωB97M-V's orbitals in SMD, in intrinsic atomic orbitals that are built on the free atoms' Hartree–Fock orbitals. The frontier levels are that calculation's too, where the lowest empty one is often a diffuse state, and the dipole is about the centre of mass.", "tests": "Of 464 species that were searched again with twice the starts, 13 came out over 14 kJ/mol lower with outer waters, which is 2.5 powers of ten in a constant, and 13 as much higher. The largest fall was 25 kJ/mol. Of 925 searches of outer waters on ions that had several, 1 ended over 25 kJ/mol above their middle one, or the lower of two. Such a stray is left out, but wouldn't be noticed in a complex with a ligand, which nearly always has only one. In 189 reactions with no outer waters, ωB97M-V/def2-QZVPPD was 2.9 kJ/mol from the main method on average (4.2% of their free energies' mean size). In 189 reactions with no outer waters, ωB97M-V by Psi4 was 0.9 kJ/mol from the main method on average (1.3% of their free energies' mean size).", "runs": "The runs below include those on rival forms, whose warnings needn't apply to the forms that are used."}, "results": [{"model": "with 12 outer waters", "equation": "[Al(H₂O)₆]³⁺ + C₂H₃O₂⁻ ⇌ [Al(C₂H₃O₂)(H₂O)₅]²⁺ + H₂O", "known_error": "Against 553 binding constants that were measured, or follow from measured constants, ωB97M-V's values with 12 outer waters were 2.5 powers of ten off on average (50% of their mean size), with a mean error of +1.8. The other methods' average misses were: PBE0-D3(BJ) 3.3, r²SCAN-D4 2.9, CCSD(T) 2.5 (on 131). Between like-charged cases that differ only in the ion or the ligand, the 2741 changes were off by 67% of their measured mean size, and 92% of the 1754 of a power of ten or more had the right sign. Within one oxidation state, the 2708 changes were off by 67% of their measured mean size, and 92% of the 1736 of a power of ten or more had the right sign. The check of ωB97M-V, whose marks were 2 powers of ten, 50% and 85%, was missed. For the 270 with a ligand that we class, like this one, as binding by one donor, the mean error was +0.3, with a standard deviation of 1.9. For the 51 with this case's charges, the mean error was +0.3, with a standard deviation of 2.1. For the 10 with this ion, the mean error was +3.8, with a standard deviation of 4.7. For the 17 with this ligand, the mean error was +0.6, with a standard deviation of 1.3.", "scatter": "Independent searches of one solute's outer waters scatter by about 6 kJ/mol, which here is a standard deviation of about 1.3 in the value.", "log₁₀ K of binding": {"ωB97M-V": 3.9, "PBE0-D3(BJ)": 4.2, "r²SCAN-D4": 3.5, "CCSD(T)": 3.9}, "agreement": "The 4 methods agree in sign, and span 0.7, or 18% of ωB97M-V's value. They share the structures and the model of the water, whose errors aren't in that spread."}, {"model": "with no outer waters", "equation": "[Al(H₂O)₆]³⁺ + C₂H₃O₂⁻ ⇌ [Al(C₂H₃O₂)(H₂O)₅]²⁺ + H₂O", "known_error": "Against 553 binding constants that were measured, or follow from measured constants, ωB97M-V's values with no outer waters were 9.3 powers of ten off on average (185% of their mean size), with a mean error of +9.3. The other methods' average misses were: PBE0-D3(BJ) 10.0, r²SCAN-D4 10.1, LC-ωPBE-D3(BJ) 10.4, CCSD(T) 9.1 (on 188). Between like-charged cases that differ only in the ion or the ligand, the 2741 changes were off by 121% of their measured mean size, and 93% of the 1754 of a power of ten or more had the right sign. Within one oxidation state, the 2708 changes were off by 120% of their measured mean size, and 93% of the 1736 of a power of ten or more had the right sign. The check of ωB97M-V, whose marks were 2 powers of ten, 50% and 85%, was missed. For the 270 with a ligand that we class, like this one, as binding by one donor, the mean error was +6.9, with a standard deviation of 5.1. For the 51 with this case's charges, the mean error was +10.5, with a standard deviation of 5.4. For the 10 with this ion, the mean error was +20.4, with a standard deviation of 11.9. For the 17 with this ligand, the mean error was +5.8, with a standard deviation of 2.4.", "log₁₀ K of binding": {"ωB97M-V": 13.7, "PBE0-D3(BJ)": 14.3, "r²SCAN-D4": 14.4, "LC-ωPBE-D3(BJ)": 13.8, "CCSD(T)": 13.7}, "agreement": "The 5 methods agree in sign, and span 0.7, or 5% of ωB97M-V's value. They share the structures and the model of the water, whose errors aren't in that spread.", "in_another_continuum": {"ωB97M-V in C-PCM": 22.3}}], "free_energy's_parts_kJ_per_mol": {"ωB97M-V energy in a vacuum": -1393.5, "ωB97M-V SMD solvation": 1298.3, "B3LYP-D4 nuclear motion, with spin and symmetry": 16.9, "total with no outer waters": -78.3, "ωB97M-V change to the model with outer waters": 56.2, "total with 12 outer waters": -22.1}, "species": [{"species": "[Al(H₂O)₆]³⁺", "spin": "singlet", "coordination_number": 6, "shape": "octahedral", "bonds_to_the_centre": [{"donor": "H₂O", "B3LYP-D4_lengths_Å": [1.901, 1.901, 1.902, 1.902, 1.902, 1.903], "ωB97M-V_bond_orders": [0.38, 0.38, 0.38, 0.38, 0.37, 0.38]}], "ωB97M-V_charges_e": {"Al": 1.6, "H₂O, on average": 0.23}, "most_positive_proton": {"on": "O", "ωB97M-V_charge_e": 0.462, "B3LYP-D4_bond_length_Å": 0.973}, "ωB97M-V_levels_eV": {"highest filled": -13.354, "lowest empty": 0.156}, "ωB97M-V_dipole_D": 2.11, "ωB97M-V_SMD_solvation_energy_kJ_per_mol": -1971.8, "CCSD_T1_diagnostic": 0.008, "B3LYP-D4_zero_point_energy_kJ_per_mol": 400.5, "B3LYP-D4_symmetric_stretch_of_the_bonds_to_the_centre_cm⁻¹": 475, "symmetry_number": 24, "searched": {"relaxations by the learned potential": 264, "constitutions ranked by DFT": 7, "forms that DFT began to relax": 2}, "its_clusters_with_outer_waters": [{"hydrogen_bonds_given_to_the_outer_waters": 12, "hydrogen_bonds_taken_from_them": 1, "ωB97M-V_charge_on_them_e": 1.05, "B3LYP-D4_bonds_to_the_centre_Å": {"H₂O": [1.897, 1.899, 1.904, 1.906, 1.91, 1.936]}, "ωB97M-V_chemical_potential_less_that_with_no_outer_waters_kJ_per_mol": -100.9}, {"hydrogen_bonds_given_to_the_outer_waters": 12, "hydrogen_bonds_taken_from_them": 1, "ωB97M-V_charge_on_them_e": 1.06, "B3LYP-D4_bonds_to_the_centre_Å": {"H₂O": [1.897, 1.903, 1.908, 1.912, 1.913, 1.917]}, "ωB97M-V_chemical_potential_less_that_with_no_outer_waters_kJ_per_mol": -102.1}, {"hydrogen_bonds_given_to_the_outer_waters": 12, "hydrogen_bonds_taken_from_them": 1, "ωB97M-V_charge_on_them_e": 1.04, "B3LYP-D4_bonds_to_the_centre_Å": {"H₂O": [1.903, 1.906, 1.907, 1.907, 1.916, 1.925]}, "ωB97M-V_chemical_potential_less_that_with_no_outer_waters_kJ_per_mol": -100.4}]}, {"species": "C₂H₃O₂⁻", "spin": "singlet", "ωB97M-V_most_negative_donor's_charge_e": -0.8, "ωB97M-V_levels_eV": {"highest filled": -9.431, "lowest empty": 1.207}, "ωB97M-V_dipole_D": 5.56, "ωB97M-V_SMD_solvation_energy_kJ_per_mol": -301.2, "CCSD_T1_diagnostic": 0.0168, "B3LYP-D4_zero_point_energy_kJ_per_mol": 126.5, "symmetry_number": 1, "searched": {"relaxations by the learned potential": 132, "constitutions ranked by DFT": 1, "forms that DFT began to relax": 1}, "its_clusters_with_outer_waters": [{"hydrogen_bonds_given_to_the_outer_waters": 0, "hydrogen_bonds_taken_from_them": 5, "ωB97M-V_charge_on_them_e": -0.38, "ωB97M-V_chemical_potential_less_that_with_no_outer_waters_kJ_per_mol": -10.3}, {"hydrogen_bonds_given_to_the_outer_waters": 0, "hydrogen_bonds_taken_from_them": 6, "ωB97M-V_charge_on_them_e": -0.39, "ωB97M-V_chemical_potential_less_that_with_no_outer_waters_kJ_per_mol": -15.6}, {"hydrogen_bonds_given_to_the_outer_waters": 0, "hydrogen_bonds_taken_from_them": 5, "ωB97M-V_charge_on_them_e": -0.39, "ωB97M-V_chemical_potential_less_that_with_no_outer_waters_kJ_per_mol": -14.6}]}, {"species": "[Al(C₂H₃O₂)(H₂O)₅]²⁺", "spin": "singlet", "coordination_number": 6, "shape": "octahedral", "opposite_each_other": ["H₂O and H₂O", "H₂O and H₂O", "H₂O and carboxyl O of C₂H₃O₂"], "bonds_to_the_centre": [{"donor": "carboxyl O of C₂H₃O₂", "B3LYP-D4_lengths_Å": [1.843], "ωB97M-V_bond_orders": [0.46]}, {"donor": "H₂O", "B3LYP-D4_lengths_Å": [1.891, 1.911, 1.927, 1.934, 1.938], "ωB97M-V_bond_orders": [0.39, 0.37, 0.35, 0.35, 0.36]}], "ωB97M-V_charges_e": {"Al": 1.54, "C₂H₃O₂": -0.56, "H₂O, on average": 0.2}, "most_positive_proton": {"on": "O", "ωB97M-V_charge_e": 0.458, "B3LYP-D4_bond_length_Å": 0.972}, "ωB97M-V_levels_eV": {"highest filled": -10.864, "lowest empty": 0.312}, "ωB97M-V_dipole_D": 13.37, "ωB97M-V_SMD_solvation_energy_kJ_per_mol": -943.8, "CCSD_T1_diagnostic": 0.0115, "B3LYP-D4_zero_point_energy_kJ_per_mol": 468.3, "symmetry_number": 4, "searched": {"relaxations by the learned potential": 528, "constitutions ranked by DFT": 30, "forms that DFT began to relax": 9}, "B3LYP-D4_harmonic_wavenumbers_cm⁻¹": "44 53 84 117 129 134 158 172 184 203 222 227 243 252 267 274 293 302 315 344 372 374 398 403 440 489 515 550 582 616 676 704 706 732 734 761 950 1030 1048 1066 1339 1404 1421 1439 1534 1582 1590 1596 1599 1625 2757 3047 3128 3173 3726 3729 3732 3736 3778 3795 3798 3805 3806", "B3LYP-D4_atoms_Å": "Al 0.000 0.000 0.000; O -1.310 0.315 1.257; C -2.291 1.158 1.317; C -3.091 1.143 2.589; O -2.563 1.946 0.386; H -2.436 1.445 3.422; H -3.431 0.117 2.797; H -3.948 1.823 2.527; O -0.777 1.195 -1.242; O 1.431 -0.428 -1.218; O 1.170 1.387 0.681; O 0.767 -1.258 1.218; O -0.970 -1.457 -0.822; H -0.238 1.836 -1.735; H -1.542 1.676 -0.763; H 2.113 0.234 -1.424; H 1.246 -0.926 -2.032; H 0.907 2.318 0.583; H 1.553 1.291 1.570; H 1.687 -1.560 1.132; H 0.542 -1.233 2.164; H -1.762 -1.258 -1.350; H -1.168 -2.250 -0.294", "its_clusters_with_outer_waters": [{"hydrogen_bonds_given_to_the_outer_waters": 9, "hydrogen_bonds_taken_from_them": 2, "ωB97M-V_charge_on_them_e": 0.75, "B3LYP-D4_bonds_to_the_centre_Å": {"carboxyl O of C₂H₃O₂": [1.911], "H₂O": [1.893, 1.901, 1.905, 1.913, 1.924]}, "ωB97M-V_chemical_potential_less_that_with_no_outer_waters_kJ_per_mol": -67.5}], "the_first_cluster's_B3LYP-D4_atoms_Å": "Al 0.000 0.000 0.000; O -1.068 0.478 1.510; C -2.192 1.107 1.611; C -2.870 1.049 2.954; O -2.697 1.754 0.667; H -2.300 1.674 3.660; H -2.857 0.020 3.341; H -3.898 1.425 2.892; O -0.711 1.483 -0.997; O 1.090 -0.419 -1.504; O 1.383 1.138 0.673; O 0.674 -1.512 0.919; O -1.376 -1.115 -0.692; H -0.989 1.294 -1.937; H -1.537 1.779 -0.515; H 2.078 -0.509 -1.481; H 0.719 -0.852 -2.322; H 2.028 1.570 0.059; H 1.899 0.873 1.485; H 1.661 -1.656 0.994; H 0.244 -1.893 1.738; H -2.260 -0.762 -0.992; H -1.453 -2.077 -0.465; O -1.531 -3.754 -0.257; H -0.818 -4.092 0.310; H -2.351 -4.104 0.125; O -0.062 -1.451 -3.663; H -0.481 -2.333 -3.465; H 0.484 -1.582 -4.453; O 4.425 -4.210 1.558; H 4.286 -4.851 0.843; H 5.388 -4.185 1.678; O 3.303 2.239 -0.890; H 3.019 2.723 -1.683; H 3.893 2.847 -0.417; O -0.393 -2.449 3.158; H 0.132 -3.169 3.539; H -0.135 -1.636 3.662; O -1.148 -3.839 -3.037; H -2.011 -3.995 -3.450; H -1.318 -3.875 -2.070; O 3.305 -1.754 1.107; H 3.624 -1.375 0.257; H 3.736 -2.635 1.225; O -3.601 0.044 -1.563; H -3.579 0.747 -0.887; H -3.110 0.419 -2.326; O 3.757 -0.442 -1.271; H 3.819 0.538 -1.189; H 4.331 -0.695 -2.010; O -1.622 0.789 -3.414; H -1.099 -0.020 -3.636; H -1.565 1.373 -4.185; O 0.286 0.068 3.957; H -0.201 0.303 3.138; H 1.226 0.138 3.687; O 2.810 0.297 2.775; H 3.167 -0.494 2.298; H 3.574 0.827 3.046"}], "run_times": ["a search by a learned potential (OrbMol-v2, with a cheap continuum), with single points by B3LYP-D4 in C-PCM water in PySCF, 4 runs (3 to 23 atoms): 18 to 352 s each on 8 vCPUs (AMD EPYC, Intel Xeon).", "relaxation of the likeliest forms by B3LYP-D4 in C-PCM water, in PySCF, 2 runs (19 to 23 atoms): 181 to 699 s each on 8 vCPUs (AMD EPYC).", "a search by a learned potential (OrbMol-v2, with a cheap continuum), with single points and forces by B3LYP-D4 in C-PCM water in PySCF, 3 runs (22 to 26 atoms): 209 to 677 s each on 8 vCPUs (AMD EPYC, Intel Xeon).", "relaxation of the likeliest forms by B3LYP-D4 in C-PCM water, in PySCF, 2 runs (3 to 7 atoms): 17 to 29 s each on 4 vCPUs (AMD EPYC).", "vibrations by B3LYP-D4 in C-PCM water, in PySCF, 2 runs (3 to 7 atoms): 5 to 31 s each on 4 vCPUs (AMD EPYC).", "def2-TZVPD single points in PySCF, in four functionals in SMD water, and in ωB97M-V also in C-PCM and a vacuum, 8 runs (3 to 23 atoms): 11 to 591 s each on 4 vCPUs (AMD EPYC, Intel Xeon).", "vibrations by B3LYP-D4 in C-PCM water, in PySCF, 2 runs (19 to 23 atoms): 289 to 460 s each on 16 vCPUs (AMD EPYC, Intel Xeon).", "a search of outer waters by a learned potential (OrbMol-v2, with a cheap continuum), 7 runs (43 to 59 atoms): 577 to 1,161 s each on 32 vCPUs (AMD EPYC).", "relaxation with outer waters by B3LYP-D4 in C-PCM water, in PySCF, 7 runs (43 to 59 atoms): 378 to 1,426 s each on 16 vCPUs (AMD EPYC).", "vibrations with outer waters by B3LYP-D4 in C-PCM water, in PySCF, 12 runs (43 to 59 atoms): 1,061 to 2,334 s each on 32 vCPUs (AMD EPYC, Intel Xeon).", "def2-TZVPD single points in PySCF, in three functionals in SMD water, 3 runs (55 atoms): 827 to 2,255 s each on 16 vCPUs (AMD EPYC).", "def2-TZVPD single points in PySCF, in three functionals in SMD water, 3 runs (43 atoms): 897 to 1,159 s each on 8 vCPUs (AMD EPYC).", "def2-TZVPD single points in PySCF, in three functionals in SMD water (59 atoms): 845 s on 32 vCPUs (AMD EPYC)."]}